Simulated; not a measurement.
{"reaction": "P(SiH3)Cl2 → PCl2 + SiH3", "what": "Loss of SiH3 from dichloro(silyl)phosphine as a radical, in the gas", "ligands": {"SiH3": "silyl"}, "about": "Each species is calculated as one uncharged molecule in vacuum, in its lowest form found, whatever its form in a real solid, liquid or vapour. Molecules are chosen to fill series, and some have never been made.", "series": ["Loss of SiH3 from M(SiH3)Cl2 as a radical, in the gas", "Loss of X from PCl2X as a radical, in the gas", "Loss of SiH3 from P(SiH3)Z2 as a radical, in the gas"], "method": {"program": "The DFT code, in Gaussian basis sets, with all electrons and scalar relativity (X2C).", "structures": "Shapes, conformers and spins were searched with the learned potential OrbMol-v2. The lowest few of each spin were then relaxed in PBE0-D3(BJ), which also gave the harmonic vibrations. That used x2c-TZVPPall on C and H, and the energies' basis on other atoms.", "energies": "Single points on those structures, each with a search for lower electronic states, in x2c-TZVPPall (quadruple zeta from K on) with added diffuse functions, and with no counterpoise correction. Open shells are unrestricted, and so is a singlet where that lowers it. Each species has the spin that is lowest in ωB97M-V, which is the main method. ωB97M(2) is a double hybrid.", "CCSD(T)": "On restricted Hartree–Fock orbitals, in x2c-TZVPPall, plus MP2's change on going to x2c-QZVPPall with added diffuse functions. Hf to Hg instead have cc-pwCVTZ-PP and cc-pwCVQZ-PP, with core potentials. The valence is correlated, with any shells just under it, and the rest is frozen. It isn't extrapolated to a complete basis.", "thermal_terms": "An ideal gas at 1 bar, of rigid rotors with PBE0-D3(BJ)'s unscaled harmonic vibrations. The entropy of modes under about 100 cm⁻¹ is damped by Grimme's formula. Only one conformer counts, so entropies and free energies of floppy molecules are rough. All the methods share these terms, and the spin–orbit shift.", "charges_and_bond_orders": "Intrinsic charges and spin populations come from the DFT code's own form of intrinsic atomic orbitals, and bond orders are Wiberg–Mayer indices in similar orbitals.", "spin_orbit_coupling": "Only degenerate radicals' first-order lowering is counted, from their PBE0 orbitals, or for a free atom from the DFT code's built-in PBE atom."}, "check_against_measurements": "On 36 measured main-group bond enthalpies (nearly all to H, halogens or alkyls, and none of them to Ga or In), ωB97M-V is off by a mean of 10 kJ/mol (3.1%), and passes the marks that were set beforehand. Its changes between like molecules are 18% off, and 40 of the 40 clear ones have the right sign. The other methods' mean errors are PBE0-D3(BJ) 4.7% on 39, r²SCAN-D4 5.4% on 39, ωB97M(2) 3.3%, CCSD(T) 3.3% on 38. Cases that the two ωB97M functionals were probably fitted to don't count for those.", "check_of_the_search": "Of 139 random reactions that were searched again, with 2.5 times the effort and other random starts, 0 of 263 species and 2 of 32 saddles came out over 4 kJ/mol lower. The largest fall in a barrier was 41 kJ/mol (13%). The reaction enthalpies moved by a mean of 0.1 kJ/mol (0.04%). That leaves out 1 whose repeat hadn't ended.", "products_less_reactants": {"enthalpy_at_298_K_kJ_per_mol": {"ωB97M-V": 257.8, "PBE0-D3(BJ)": 244.7, "r²SCAN-D4": 231.4, "ωB97M(2)": 256.4, "CCSD(T)": 251.5}, "agreement": "The 5 values agree on its sign. They span 26 kJ/mol, or 10% of ωB97M-V's.", "its_parts_kJ_per_mol": {"ωB97M-V electronic energy": 267.3, "spin–orbit shift": 0.0, "PBE0-D3(BJ) zero-point energy": -12.4, "heating to 298 K": 3.0}, "PBE0-D3(BJ)_entropy_at_298_K_J_per_mol_K": 159, "ωB97M-V_Gibbs_energy_at_1_bar_kJ_per_mol": {"298 K": 211, "500 K": 178, "700 K": 147}, "D3(BJ)_dispersion's_part_of_PBE0's_value_kJ_per_mol": 10.1}, "the_broken_bond_in_PBE0-D3(BJ)": {"ligand": "SiH3", "distances_Å": {"P–Si": 2.28}, "bond_order": 0.95, "relaxed_force_constant_N_per_m": 175, "ligand's_intrinsic_charge_e": 0.14, "ligand's_Bader_charge_e": 0.6, "electronic_energy_to_part_the_unrelaxed_fragments_kJ_per_mol": 255, "their_relaxation_afterwards_kJ_per_mol": {"the rest": -2, "the ligand": 0}}, "ceilings_on_the_rate": {"method": "A rough ceiling, as no path was searched: the equilibrium constant, times the rate at which the two products would rejoin if every collision of hard spheres 5 Å across did so, and at most kT/h. A barrier to rejoining, a change of spin or the need to line up makes the real rate lower, perhaps by powers of ten. It's the forward rate alone, in the high-pressure limit, so a small molecule at a reactor's pressure can be far slower, and a surface far faster. The rates aren't checked against measurements, and an error of 10 kJ/mol changes one 8-fold at 300 °C. The methods share their entropies, whose error can be tenfold too, and isn't in the spread.", "200 °C": {"log10_of_the_rate_per_s": {"ωB97M-V": -10.3, "PBE0-D3(BJ)": -8.8, "r²SCAN-D4": -7.3, "ωB97M(2)": -10.1, "CCSD(T)": -9.6}, "spread_across_methods_in_powers_of_ten": 2.9, "in_ωB97M-V": {"set_by": "the products' parting", "ΔH_kJ_per_mol": 256, "log10_of_the_prefactor_of_exp(−ΔH/RT)_per_s": 18.0}}, "300 °C": {"log10_of_the_rate_per_s": {"ωB97M-V": -5.3, "PBE0-D3(BJ)": -4.2, "r²SCAN-D4": -2.9, "ωB97M(2)": -5.2, "CCSD(T)": -4.8}, "spread_across_methods_in_powers_of_ten": 2.4, "in_ωB97M-V": {"set_by": "the products' parting", "ΔH_kJ_per_mol": 255, "log10_of_the_prefactor_of_exp(−ΔH/RT)_per_s": 17.9}}, "400 °C": {"log10_of_the_rate_per_s": {"ωB97M-V": -1.9, "PBE0-D3(BJ)": -0.9, "r²SCAN-D4": 0.1, "ωB97M(2)": -1.8, "CCSD(T)": -1.4}, "spread_across_methods_in_powers_of_ten": 2.1, "in_ωB97M-V": {"set_by": "the products' parting", "ΔH_kJ_per_mol": 254, "log10_of_the_prefactor_of_exp(−ΔH/RT)_per_s": 17.8}}}, "species": [{"species": "P(SiH3)Cl2", "name": "dichloro(silyl)phosphine", "formula": "H3Cl2PSi", "spin": "singlet", "starts_relaxed": {"by the learned potential": 24, "by DFT, until clearly higher": 3}, "in_PBE0-D3(BJ)": {"bonds_to_the_centre": [{"ligand": "SiH3", "count": 1, "distances_Å": {"P–Si": 2.28}, "bond_order": 0.95, "relaxed_force_constant_N_per_m": 175, "ligand's_intrinsic_charge_e": 0.14}, {"ligand": "Cl", "count": 2, "distances_Å": {"P–Cl": 2.066}, "bond_order": 0.92, "relaxed_force_constant_N_per_m": 240, "ligand's_intrinsic_charge_e": -0.25}], "angles_degrees": {"Cl–P–Cl": [102], "Cl–P–Si": [96]}, "centre's_charge_e": {"intrinsic": 0.37, "Bader": 0.53}, "dipole_moment_D": 1.54, "highest_filled_level_eV": -7.3, "orbital_gap_eV": 5.77, "zero_point_energy_kJ_per_mol": 75.4, "entropy_at_298_K_J_per_mol_K": 346, "strongest_harmonic_infrared_bands_[cm⁻¹,km/mol]": [[497, 104], [866, 253], [927, 74], [2219, 56], [2237, 69]], "atoms_Å": "P 0.000 0.000 0.000; Si -0.584 -1.860 -1.182; H -1.877 -2.375 -0.674; H -0.684 -1.461 -2.608; H 0.503 -2.854 -1.000; Cl -1.800 0.979 -0.262; Cl -0.229 -0.867 1.861"}}, {"species": "PCl2", "name": "phosphorus dichloride", "formula": "Cl2P", "spin": "doublet", "⟨S²⟩_in_ωB97M-V": 0.753, "starts_relaxed": {"by the learned potential": 8, "by DFT, until clearly higher": 3}, "in_PBE0-D3(BJ)": {"bonds_to_the_centre": [{"ligand": "Cl", "count": 2, "distances_Å": {"P–Cl": 2.034}, "bond_order": 1.05, "relaxed_force_constant_N_per_m": 269, "ligand's_intrinsic_charge_e": -0.21}], "angles_degrees": {"Cl–P–Cl": [102]}, "centre's_charge_e": {"intrinsic": 0.42, "Bader": 1.13}, "centre's_intrinsic_spin_population": 0.84, "dipole_moment_D": 0.57, "highest_filled_level_eV": -6.64, "orbital_gap_eV": 3.46, "zero_point_energy_kJ_per_mol": 7.6, "entropy_at_298_K_J_per_mol_K": 287, "strongest_harmonic_infrared_bands_[cm⁻¹,km/mol]": [[207, 1], [524, 145], [534, 38]], "atoms_Å": "P 0.000 0.000 0.000; Cl -0.631 -0.293 1.912; Cl 1.690 -1.129 -0.078"}}, {"species": "SiH3", "name": "silyl radical", "formula": "H3Si", "smiles": "[SiH3]", "spin": "doublet", "⟨S²⟩_in_ωB97M-V": 0.751}], "run_times": ["search over shapes, conformers and spins, with the learned potential OrbMol-v2, 3 runs (3 to 7 atoms): 11 to 26 s each on 4 vCPUs (AMD EPYC).", "PBE0-D3(BJ) relaxations and vibrations, in the DFT code, 3 runs (3 to 7 atoms): 9 to 120 s each on 4 vCPUs (AMD EPYC).", "single points in four functionals, with PBE0's charges and bond orders, in the DFT code, 3 runs (3 to 7 atoms): 11 to 48 s each on 4 vCPUs (AMD EPYC).", "CCSD(T) in a triple-zeta basis, and MP2 in a quadruple-zeta one, in the DFT code (7 atoms): 21 s on 8 vCPUs (AMD EPYC).", "CCSD(T) in a triple-zeta basis, and MP2 in a quadruple-zeta one, in the DFT code, 2 runs (3 to 4 atoms): 4 to 9 s each on 4 vCPUs (AMD EPYC).", "PBE0-D3(BJ) single points of the two unrelaxed fragments, in the DFT code (3 atoms): 6 s on 4 vCPUs (AMD EPYC)."]}